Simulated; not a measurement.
{"formula": "MgSnAs2", "space_group": "I-42d", "property": "point defect", "of": {"defect": "Sn on Mg's site"}, "method": {"name": "r²SCAN+rVV10 supercell at one k-point, searched from several starting structures in PBEsol, corrected for its size, and set against HSE06's band edges", "program": "VASP 6.6.1, with our DFT code for the band edges and the permittivity, and pydefect 0.10.1 for the correction", "known_error": "This sort of defect wasn't checked systematically, but donors' levels deeper than 0.1 eV were 0.4 eV from measured ones on average, and anion vacancies' 0.6 eV; formation energies were 0.5 eV off for Schottky and Frenkel pairs, nearly all in halides, and a like calculation of neutral oxygen vacancies was 0.8 eV off."}, "notes": ["Charges from +2 to −4 were calculated, in a supercell of 48 atoms whose images lie 11.3 Å apart. There, at one mean-value k-point, away from Γ, VASP relaxed 24 defect structures with PBEsol, and then, with r²SCAN+rVV10, the best at each charge that the defect held. A relaxation stops, often at its first step in the second functional, once it is predicted to gain under 4 meV more in the first or 8 meV in the second, and that gain is counted. One that runs out of steps may have up to 50 meV left. The size correction (after Kumagai and Oba) uses a static permittivity of 11.7 to 12.5 by axis."], "caution": "Some of these results are doubtful; see the notes after them.", "values": {"host_band_gap_eV": 1.3, "stable_charges": [2, 1, 0], "transition_levels": [{"charges": "+2/+1", "above_valence_band_eV": 1.04, "below_conduction_band_eV": 0.26}, {"charges": "+1/0", "above_valence_band_eV": 1.25, "below_conduction_band_eV": 0.04}], "formation_energy_with_fermi_level_at_valence_band_top_eV": {"+2": -0.9, "+1": 0.14, "0": 1.4, "-1": 3.27, "-2": 4.76}, "formation_energy_with_fermi_level_in_mid_gap_eV": 0.4, "growth_for_these_energies": {"favours_the_defect": "most", "chemical_potentials_from_elements_at_0_K_eV": {"Sn": 0.0, "Mg": -1.23}, "in_equilibrium_with": ["solid SnAs (structure by analogy)"]}, "opposite_growth": {"chemical_potentials_from_elements_at_0_K_eV": {"Sn": -0.22, "Mg": -1.26}, "in_equilibrium_with": ["solid Mg₃As₂ from the Materials Project", "solid MgAs₄ from the Materials Project"], "adds_to_formation_energy_eV": 0.19}, "unpaired_electrons": {"+2": 0, "+1": 1, "0": 0}, "capture_of_a_carrier": {"charge_before": 1, "captures": "hole", "zero_phonon_line_eV": 1.04, "relaxation_energy_eV": 0.15, "mean_phonon_energy_meV": 21, "huang_rhys_factor": 7.3, "classical_barrier_to_nonradiative_capture_eV": 1.27, "emission_peak_if_radiative_eV": 0.89, "emission_width_at_300_K_eV": 0.22}}, "structure": {"cell": {"a": 6.072, "c": 11.871}, "sites": [["Mg", "4a", 0, 0, 0], ["Sn", "4b", 0, 0, 0.5], ["As", "8d", 0.2499, 0.25, 0.125]], "relaxed_in": "r²SCAN+rVV10", "starting_structure": "a calculated one from the Materials Project"}, "ground_state": {"method": "r²SCAN+rVV10", "program": "our DFT code", "energy_above_hull_meV_per_atom": 0, "magnetic_order": "none"}, "notes_on_the_results": {"notes": ["Aligned by the mean electrostatic potential, HSE06's valence-band top lies 0.18 eV below r²SCAN+rVV10's, and its conduction-band bottom 0.12 eV above r²SCAN+rVV10's, whose gap is 1.00 eV with the supercell's settings. These values leave out spin–orbit coupling, which narrows the ground state's gap by 0.07 eV. Unless it is said below, a deep level stays put while those edges move, so its depth changes by that edge's shift.", "At a charge of +2, it has 4 As at 2.65 Å, where Mg had 4 As at 2.61 Å. At a charge of +1, with one unpaired electron and 56% of the atoms' spin on one Sn and three As, it has 4 As at 2.70 Å, where Mg had 4 As at 2.61 Å. At a charge of 0, it has 4 As at 2.72 to 2.79 Å, where Mg had 4 As at 2.61 Å, and lies 0.4 Å off the site.", "At a charge of −2 it or the atoms near it can rearrange, but the best such structure that was found misses being stable by 0.77 eV where it comes nearest: it has 3 As at 2.75 to 2.96 Å and 1 Sn at 3.18 Å, where Mg had 4 As at 2.61 Å (of which 1 As is now 3.54 Å away), and lies 0.8 Å off the site, and one As atom has moved 1.7 Å away from the defect's site.", "At a charge of +1 the defect can capture a hole from the valence-band top, which frees 1.04 eV. The atoms then move, by 2.6 amu^½ Å in mass-weighted distance, and give 0.15 eV to phonons, so the emission peaks at 0.89 eV. Of that relaxation, 0.04 eV is the correction for the cell's size, mostly for the ions' polarisation beyond it. The motion and its forces are only those within the cell. By the forces that set off that motion, the phonons' mean energy is 21 meV, and so the Huang–Rhys factor is 7.3. That makes the band 0.13 eV wide at half its height in the cold, and 0.22 eV at 300 K. The two states' parabolas cross 1.3 eV up, which is the classical barrier to capture without light. Any error in HSE06's gap passes into these energies. Stiff modes rule the phonons' mean energy, so the Huang–Rhys factor is a lower bound. In our tests in GaN, this method's emission peaks were 0.15 to 0.9 eV too low.", "At a charge of −4 at least one starting structure didn't settle, or rearranged the whole cell, and is left out.", "These further numbers aren't settled. At a charge of +1 the search for a trapped electron found one that is bound by 0.23 eV, but only 23% of it lies on its leading atom. The distortion that traps the electron costs 0.32 eV, so that its light would peak at 0.75 eV.", "With the Fermi level at the valence-band top, the formation energy is 7.02 eV at a charge of −3 and 9.27 eV at −4. By these runs those charges are never stable, and in a larger cell the defect may not keep them.", "With the Fermi level less than 0.45 eV above the valence-band top its energy is below zero, so it would form until it had pushed the Fermi level back.", "The charge +1 is stable by only 0.11 eV, which is within this method's error, so it may not be stable at all. Only the nearest neighbours are listed, so longer bonds may be left out.", "The remaining notes are on the crystal's structure and ground state.", "At its size, the gap in r²SCAN+rVV10 is typically 20 to 40% too narrow, by our tests, and can be under half the real one."]}, "run_times": {"this_property": ["Our DFT code, r²SCAN single point, 2 runs (8 atoms): 5 s (75 k-points) and 12 s (200 k-points) on 4 vCPUs.", "Our DFT code, r²SCAN single point with band energies, 3 runs (8 atoms): from 8 s (5×5×5 k-mesh, bands at 4 k-points) to 23 s (75 k-points, bands at 49 k-points) on 4 vCPUs, summing to 48 s.", "Our DFT code, HSE06 single point with band energies (8 atoms, 75 k-points, bands at 2 k-points): 52 s on 16 vCPUs (AMD EPYC).", "Our DFT code, r²SCAN DFPT Γ-point phonons, permittivity and Born charges with their ground state (8 atoms, 5×5×5 k-mesh, 9×9×9 k-mesh for the density and further k-points of its own for the field's response): 73 s on 16 vCPUs (AMD EPYC).", "pydefect, finite-size charge corrections, 30 runs: 1 to 3 s each on 4 vCPUs, summing to 60 s.", "Its runs, timed or not, include those on the perfect crystal, and any on an element, but not those behind its hull of competing phases."]}}